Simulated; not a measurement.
{"formula": "La2Ni2Zn", "space_group": "Immm", "property": "plasma frequency and Fermi velocity", "method": {"name": "r²SCAN", "program": "The DFT code and BoltzTraP2 26.3.1", "known_error": "In our tests on 28 metals, its plasma frequencies missed the measured ones by 13% in the median and were mostly too high, most of all in the magnets Fe and FeSn, at 1.7 and 2.6 times the measured."}, "notes": ["BoltzTraP2 interpolated the bands from 2189 irreducible k-points. The sums over the Fermi surface are at 300 K, without spin–orbit coupling. The plasma frequency is Drude's, unscreened. All electrons are taken to have one mean free path λ, which isn't calculated. Correlations that make electrons heavier are left out."], "structure": {"cell": {"a": 4.409, "b": 5.48, "c": 8.417}, "sites": [["La", "4i", 0, 0, 0.3033], ["Ni", "4g", 0, 0.2474, 0], ["Zn", "2b", 0, 0.5, 0.5]], "relaxed_in": "r²SCAN", "starting_structure": "a calculated one from the Materials Project"}, "values": {"plasma_frequency_eV": 3.4, "rms_fermi_velocity_1e5_m_per_s": 3.37, "resistivity_times_mean_free_path_1e-16_ohm_m2": 16.1, "lowest_plasma_frequency_eV": 2.66, "highest_plasma_frequency_eV": 3.98, "resistivity_times_mean_free_path_along_best_axis_1e-16_ohm_m2": 12.7, "resistivity_times_mean_free_path_along_worst_axis_1e-16_ohm_m2": 25.0}, "ground_state": {"method": "r²SCAN", "program": "dft", "energy_above_hull_meV_per_atom": 3, "magnetic_order": "none"}, "notes_on_the_results": {"notes": ["The plasma frequency is 3.98 eV along a, 3.42 along b and 2.66 along c, with a root mean square of 3.40.", "The resistivity times λ is 12.7 × 10⁻¹⁶ Ω m² along a, 14.8 along b and 25.0 along c, with a harmonic mean of 16.1."]}, "run_times": {"this_property": ["r²SCAN single point with band energies, 5 runs (5 atoms, 480 k-points): from 12 s (bands at 320 k-points) to 40 s (bands at 313 k-points) on 4 vCPUs, summing to 2.6 min.", "r²SCAN single point with band energies, 2 runs (5 atoms, 480 k-points): 9 s (bands at 908 k-points) and 46 s (bands at 2,189 k-points) on 16 vCPUs.", "BoltzTraP2, band interpolation and Boltzmann transport, 4 runs (5 atoms, 4 bands): from 4 s (130 irreducible k-points) to 37 s (2,189 irreducible k-points) on 4 vCPUs (AMD EPYC), summing to 54 s.", "Together these used 29 vCPU-minutes."]}}